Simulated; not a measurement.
{"title": "HF breaking the last Si–O back bond of (*O)SiF₃, with H₂O as the proton's relay, on amorphous SiO₂ with 4.1 F per nm² (after 2 HF), at site 1", "sort": "cleavage of the last back bond", "process": "chemical etching, by neutral molecules or atoms in a vacuum, with no ions, light or solvent", "equation": "(*O)SiF₃ + HF(g) + H₂O(g) → *OH + H₂O(g) + SiF₄(g)", "notation": "A star marks an atom that is bound to the rest of the solid, a dot a dangling bond, and (g) one molecule or atom in the gas.", "surface": "amorphous SiO₂ with 4.1 F per nm². The surface had already been through (*O)₃SiF + HF(g) → (*O)₂SiF₂ + *OH. Then came (*O)₂SiF₂ + HF(g) → (*O)SiF₃ + *OH. Each earlier step gave the lowest such product that a search found, whatever its barrier. The values are those of this slab's site 1 alone, and a glass's other sites can differ widely, even with the same formula.", "molecules": ["HF, hydrogen fluoride", "H₂O, water"], "series": [{"series": "A molecule breaks one of a surface atom's bonds (the etchant: HF; the surface: amorphous SiO₂ with 4.1 F per nm²; the site: 1; the bond: to *O (a back bond); the atom's end groups: F₃; the atom's bonds to the solid: 1; the earlier steps: 2 × HF)", "what_changes": "the proton's relay", "here": "H₂O"}, {"series": "A molecule breaks one of a surface atom's bonds (the etchant: HF; the proton's relay: H₂O; the atom's end groups: F₃; the atom's bonds to the solid: 1; the earlier steps: 2 × HF; the kind of bond: one to the solid)", "what_changes": "the surface and its site", "here": "amorphous SiO₂ with 4.1 F per nm²; site 1; (*O)SiF₃; bond to *O (a back bond)"}, {"series": "A molecule breaks one of a surface atom's bonds (the etchant: HF; the proton's relay: H₂O; the surface: amorphous SiO₂ with 4.1 F per nm²; the site: 1; the atom's end groups at first: F; the kind of bond: one to the solid; the earlier steps' gas: HF)", "what_changes": "the number of earlier steps on that atom", "here": "2, (*O)SiF₃, bond to *O (a back bond)"}], "method": {"slab": "The slab was cut from a glass that the learned potential PET-MAD-S 1.6 quenched from the melt, and that r²SCAN+rVV10 relaxed to zero stress. Its lower part is held, and the cut bonds there are capped with H or OH. That potential chose which silanols to condense, and annealed the top, and r²SCAN+rVV10 then chose among several forms. F took the place of every silanol's OH, and one Si bears two. For this record DFT relaxed all but the 34 held atoms of the slab's 99 (Si₂₉H₈O₅₄F₈), in a periodic cell of 12.05 by 12.04 Å at 91° (1.45 nm²) that is 25 Å high. The cell's sides and the held atoms' places were set beforehand, with our DFT code, another plane-wave PAW code.", "dft": "Plane-wave PAW DFT in VASP 6.6.1, with a cutoff of 500 eV, the Γ point alone, Gaussian smearing of 0.01 eV and a dipole correction. Each gas is one molecule in a box, at the same cutoff. The PAW datasets are VASP's F_GW_new, H_GW, O_GW_new and Si, whose projectors are applied in real space on slabs. Structures were converged on r²SCAN+rVV10's own forces, to 0.03 eV/Å unless a doubt says otherwise, by our optimiser, in which a learned potential only chooses the next point. Each energy is then a single point from a fresh start, with its total moment held at a whole number. Where a closed shell on a slab had orbitals that polarise easily, or a narrow gap, a start with opposed moments was tried too, and a triplet if that won, if the gap was narrow or, in r²SCAN+rVV10, if one atom had filled and empty levels close together. A molecule with a small gap was tried at other total moments. Other methods began from r²SCAN+rVV10's moments, and on a slab kept an open shell's total. The lowest state is given, and that search can miss a lower one. The values in HSE06-D3(BJ), rev-vdW-DF2 and RPBE are such single points on r²SCAN+rVV10's structures, and not those methods' own minima or saddles. RPBE has no dispersion term, so can put a state that dispersion binds, as it does a large adsorbed molecule, far too high. Short launches in RPBE start each run, seed its spins, and print the charges of r²SCAN+rVV10's orbitals, which they then hold still. Their energies and forces, of which VASP can warn, aren't used. HSE06's exact exchange is on VASP's coarser grid (PRECFOCK = Fast), which by an estimate puts about 1% of such cases off by 0.02 to 0.05 eV, or over 10% of a small value.", "search": "Paths were searched with the potential PET-MAD (PET-MAD-S 1.6, learned from r²SCAN without spin), with D3(BJ) added. From 1 choice of reacting atoms it relaxed 179 poses with the bonds half made, tried to climb from 33 of them to saddles, and drove the bonds from 16 other starts, and found 31 paths, repeats included. 7 of the lowest paths were then tried in DFT. The record gives one that runs downhill from the gas if there is one, and otherwise the lowest, preferring those without side reactions. Each saddle has a negative curvature in DFT, and was followed down on both sides. A lower path, or another reaction altogether, may exist. Any barrier between the gas and the path's start wasn't searched for in DFT. Beside those counts, a second search from 40 new starts, with another learned potential, offered DFT two further paths. The path that is given came from it. The lowest product was also sought by a second search, from new starts. Adsorbed forms were then sought again, by 234 relaxations on PET-MAD, this time also keeping those in which a proton passes to a base. DFT relaxed none of the new forms.", "clusters": "A value “on a cluster” is the slab's in HSE06-D3(BJ), plus the named method's less HSE06-D3(BJ)'s on H6F4O2Si2, which is cut from each structure around the reacting atoms, with H on its 3 cut bonds. A gas is its own cluster. Those runs are PySCF's, all-electron and scalar-relativistic (X2C), with density fitting and no counterpoise correction. The functionals are in x2c-TZVPPall with added diffuse functions, and the VV10 and rVV10 terms are evaluated on densities that were converged without them. CCSD(T) is on restricted Hartree–Fock orbitals in x2c-TZVPPall, with a frozen core, and without the empty natural orbitals that MP2 and HSE06 hardly fill. MP2 adds those orbitals and the step to x2c-QZVPPall with diffuse functions, without extrapolating. Whatever the cluster leaves out, such as most of a molecule's binding by dispersion, stays the hybrid's. In six steps of deposition, ωB97M-V's values on a cluster lay a mean 0.07 eV (6%) from its values on the whole slab in our DFT code, mostly binding more, and 0.19 eV (25%) for one adsorption.", "zero_point_terms": "They are harmonic, from the vibrations of 11 atoms at and around the reacting bonds, with all the others held. DFT's are from central differences of 0.03 Å, which soften the turning of an X–H, so that a free H₂'s or HF's reads up to about 200i cm⁻¹. "}, "known_errors": ["Where 17 saddles from the same search were set against experiments, mostly for small molecules on silicon and metals, r²SCAN+rVV10's energy from the gas was off by 0.38 eV on average (70% of their mean size), and too low in 16. Against seven measured activation energies of eliminations from silanes, halodisilanes and germanes in the gas, r²SCAN+rVV10 with zero-point terms was off by 0.18 eV on average (8%), and missed our mark on the changes between like reactions (0.28 eV off, or about 100% of their mean size). On those molecules ωB97M-V (7%) and CCSD(T) (5%) met our marks. The highest step of one atom's removal didn't predict the measured activation energies of eight whole etches of Si and SiO₂, and missed our mark. Three of those, all by halogens or their atoms, had a stage for which no path to a stable product was found, and the other five were off by 0.8 eV on average (about 80%). These checks, and any counts of repeated searches, are from calculations in our DFT code, another code. The quickest 26 of 28 steps that were searched afresh in both codes had the same sort of outcome, though in one a search found only a part of the path. Their r²SCAN+rVV10 barriers and other energies differed by a mean 0.018 eV (under 2%), and by at most 0.05 eV but for two reaction energies (0.13 and 0.28 eV), whose searches probably found different products. The other 2 weren't compared.", "In a random 44 steps with a whole barrier, a harder search from another seed moved that by a mean 0.04 eV (3%), and lowered no highest saddle by over 0.05 eV, but in two it found only a barrier 0.3 or 0.5 eV (5 or 48%) higher. Of eight with a partial or stray path, it lowered one by 1.05 eV (75% of those barriers' mean). Of 11 with no barrier, it gave a saddle in one. ", "Energies are electronic ones, extrapolated to no smearing, with no zero-point, thermal or entropy terms and no spin–orbit coupling. They hold for this slab and coverage, and the slab's size wasn't varied for this case.", "A lower adsorbed form may still lie nearby. ", "A surface that earlier steps prepared may not be in its lowest form. "], "doubts": ["Some of these results are doubtful; see the notes after them."], "reacting_bonds": {"mechanism_searched": "The reacting Si atom gains F, and the O atom from which it parts gains H. The proton goes by way of H₂O, which takes it and gives up one of its own.", "site_and_mechanism": "by a relay", "bonds_to_form": ["Si74–F100", "O102–H101", "O63–H103"], "bonds_to_break": ["F100–H101", "O102–H103", "Si74–O63"]}, "outcome": "One saddle was found on the path. The step's largest rise is from the path's start to the products apart.", "values": [{"quantity": "barrier, for a part of the step", "definition": "The energy of the saddle less that of the path's start.", "eV": {"r²SCAN+rVV10": 0.66, "CCSD(T) on a cluster": 0.96, "HSE06-D3(BJ)": 0.93, "rev-vdW-DF2": 0.87, "RPBE": 1.59, "ωB97M-V on a cluster": 0.89}}, {"quantity": "saddle's energy from the gas, for a part of the step", "definition": "The energy of the saddle less that of the reactants apart. It's negative where the saddle lies below the gas's level.", "eV": {"r²SCAN+rVV10": -0.56, "CCSD(T) on a cluster": -0.03, "HSE06-D3(BJ)": -0.16, "rev-vdW-DF2": -0.24, "RPBE": 1.04, "ωB97M-V on a cluster": -0.18}}, {"quantity": "reverse barrier, for a part of the step", "definition": "The energy of the saddle less that of the path's end.", "eV": {"r²SCAN+rVV10": 0.49, "CCSD(T) on a cluster": 0.76, "HSE06-D3(BJ)": 0.64, "rev-vdW-DF2": 0.58, "RPBE": 1.13, "ωB97M-V on a cluster": 0.66}}, {"quantity": "largest rise", "definition": "Each method's own largest rise from one state to a later one, between the reactants and the products, among the states that it calculated. In r²SCAN+rVV10 it's from the path's start to the products apart.", "eV": {"r²SCAN+rVV10": 1.21, "CCSD(T) on a cluster": 1.02, "HSE06-D3(BJ)": 1.14, "rev-vdW-DF2": 1.04, "RPBE": 1.59, "ωB97M-V on a cluster": 1.09}}, {"quantity": "adsorption energy", "definition": "The energy of the path's start less that of the reactants apart. It's negative where the gas binds, before it reacts. Only places near the reacting sites were searched.", "eV": {"r²SCAN+rVV10": -1.21, "CCSD(T) on a cluster": -0.99, "HSE06-D3(BJ)": -1.09, "rev-vdW-DF2": -1.12, "RPBE": -0.56, "ωB97M-V on a cluster": -1.07}}, {"quantity": "reaction energy", "definition": "The energy of the products apart less that of the reactants apart. It's negative where the step releases energy. The surface after was relaxed from this path's end, and may not be in its lowest form.", "eV": {"r²SCAN+rVV10": 0.0, "CCSD(T) on a cluster": 0.03, "HSE06-D3(BJ)": 0.04, "rev-vdW-DF2": -0.08, "RPBE": -0.66, "ωB97M-V on a cluster": 0.02}}, {"quantity": "reaction energy before anything leaves", "definition": "The energy of the path's end less that of the reactants apart.", "eV": {"r²SCAN+rVV10": -1.04, "CCSD(T) on a cluster": -0.79, "HSE06-D3(BJ)": -0.8, "rev-vdW-DF2": -0.82, "RPBE": -0.09, "ωB97M-V on a cluster": -0.84}}, {"quantity": "desorption energy of what leaves", "definition": "The energy of the products apart less that of the path's end. It includes the surface's relaxation afterwards, and no barrier to it was searched for.", "eV": {"r²SCAN+rVV10": 1.05, "CCSD(T) on a cluster": 0.82, "HSE06-D3(BJ)": 0.85, "rev-vdW-DF2": 0.75, "RPBE": -0.57, "ωB97M-V on a cluster": 0.87}}], "notes": ["Where two minima follow each other on the path, the saddle between them wasn't located. They can differ in conformation or in bonding.", "A separate search over sites and conformers found no product of this equation alone that lies more than 0.05 eV below this path's.", "The first search's path had its top at -0.56 eV from the reactants apart in r²SCAN+rVV10, and a saddle at which none of the step's bonds was clearly changing. So the search was repeated from another seed. That gave a path whose saddles and end reach -0.62 eV, and whose reaction energy, with any further reactions, is +0.00 eV. It was less sound or not clearly better, so this record gives the first. The first's reaction energy is +0.00 eV.", "No rate is given, since the barrier or the vibrations that were calculated don't support one."], "states": {"about": "All of these are r²SCAN+rVV10's, unless a key names another method. An atom's number is its place in the cell, and a bonded neighbour is any atom within about 1.3 times the sum of the covalent radii, which at a saddle can be a mere contact. Energies count from the surface before the step, with any arriving gas far away. An imaginary wavenumber is from DFT's curvature along a direction that the optimiser's model gave, so its size is roughly a lower limit. Stiff vibrations are the harmonic ones above 1300 cm⁻¹, of the atoms around the reacting bonds alone. A slab's gap and edges are those of the whole thin slab at its k-points, surface states and underside included, so they aren't the material's own. Where a molecule has no bound empty level, its LUMO is a state of its box. The dipole is the whole cell's, and is positive where its positive end is on top. Bader's charges are from VASP's smooth valence density, in basins that critic2 found, and in tests lay up to 0.23 e from those of our DFT code (about 6% of Si's, and 10% of H's). ", "in_order": [{"state": "the surface before the step", "is": "a minimum", "lengths_Å": {"Si74–O63": 1.6}, "bonded_neighbours_Å": {"O63": "Si74 1.60, Si48 1.61", "Si74": "F98 1.56, F96 1.57, F94 1.57, O63 1.60"}, "bader_charges_e": {"O63": -1.62, "Si74": 3.29}, "gap_eV": {"r²SCAN+rVV10": 6.56, "HSE06-D3(BJ)": 7.71}, "band_edges_from_the_vacuum_eV": {"r²SCAN+rVV10": {"highest_filled": -8.7, "lowest_empty": -2.14}, "HSE06-D3(BJ)": {"highest_filled": -9.67, "lowest_empty": -1.96}}, "dipole_e_Å": -0.75, "angles_deg": {"Si74–O63–Si48": 145}}, {"state": "the first arriving gas", "is": "a molecule of HF", "lengths_Å": {"F100–H101": 0.92}, "stiff_vibrations_per_cm": [4055], "bonded_neighbours_Å": {"F100": "H101 0.92", "H101": "F100 0.92"}, "bader_charges_e": {"F100": -0.77, "H101": 0.77}, "homo_lumo_gap_eV": {"r²SCAN+rVV10": 9.72, "HSE06-D3(BJ)": 10.73}}, {"state": "the second arriving gas", "is": "a molecule of H₂O", "lengths_Å": {"O102–H103": 0.96}, "stiff_vibrations_per_cm": [1629, 3778, 3882], "bonded_neighbours_Å": {"O102": "H103 0.96, H104 0.96", "H103": "O102 0.96"}, "bader_charges_e": {"O102": -1.25, "H103": 0.62}, "homo_lumo_gap_eV": {"r²SCAN+rVV10": 7.19, "HSE06-D3(BJ)": 7.95}}, {"state": "the path's start", "is": "a minimum", "energy_eV": -1.21, "lengths_Å": {"Si74–F100": 2.87, "O102–H101": 1.39, "O63–H103": 4.28, "F100–H101": 1.02, "O102–H103": 0.97, "Si74–O63": 1.6}, "stiff_vibrations_per_cm": [1346, 1657, 2276, 3408, 3777], "bonded_neighbours_Å": {"O63": "Si74 1.60, Si48 1.61", "Si74": "F98 1.56, F94 1.57, F96 1.57, O63 1.60", "F100": "H101 1.02", "H101": "F100 1.02", "O102": "H103 0.97, H104 0.98", "H103": "O102 0.97"}, "bader_charges_e": {"O63": -1.62, "Si74": 3.29, "F100": -0.79, "H101": 0.73, "O102": -1.29, "H103": 0.66, "sum over the atoms from the gas": 0.01}, "gap_eV": {"r²SCAN+rVV10": 6.53, "HSE06-D3(BJ)": 7.69}, "dipole_e_Å": -0.83}, {"state": "intermediate 1", "is": "a minimum", "energy_eV": -0.63, "lengths_Å": {"Si74–F100": 1.67, "O102–H101": 0.98, "O63–H103": 1.6, "F100–H101": 1.89, "O102–H103": 1.03, "Si74–O63": 1.74}}, {"state": "the saddle", "is": "a saddle", "energy_eV": -0.56, "lengths_Å": {"Si74–F100": 1.63, "O102–H101": 0.96, "O63–H103": 1.09, "F100–H101": 2.08, "O102–H103": 1.41, "Si74–O63": 1.9}, "angles_deg": {"H101–F100–Si74": 126, "O63–Si74–F100": 83, "F100–H101–O102": 116, "H103–O102–H101": 101, "O102–H103–O63": 176, "Si74–O63–H103": 109}, "stiff_vibrations_per_cm": [1556, 1625, 1810, 3445, 3784], "bonded_neighbours_Å": {"O63": "H103 1.09, Si48 1.66, Si74 1.90", "Si74": "F98 1.58, F94 1.62, F100 1.63, F96 1.64, O63 1.90", "F100": "Si74 1.63", "H101": "O102 0.96", "O102": "H101 0.96, H104 0.98", "H103": "O63 1.09"}, "bader_charges_e": {"O63": -1.53, "Si74": 3.3, "F100": -0.84, "H101": 0.66, "O102": -1.28, "H103": 0.68}, "gap_eV": {"r²SCAN+rVV10": 6.53, "HSE06-D3(BJ)": 7.65}, "dipole_e_Å": -0.46}, {"state": "intermediate 2", "is": "a minimum", "energy_eV": -0.67, "lengths_Å": {"Si74–F100": 1.61, "O102–H101": 0.96, "O63–H103": 1.05, "F100–H101": 2.31, "O102–H103": 1.5, "Si74–O63": 2.02}}, {"state": "the path's end", "is": "a minimum", "energy_eV": -1.04, "lengths_Å": {"Si74–F100": 1.57, "O102–H101": 0.96, "O63–H103": 0.98, "F100–H101": 2.54, "O102–H103": 1.76, "Si74–O63": 2.8}, "stiff_vibrations_per_cm": [1609, 3379, 3656, 3808], "bonded_neighbours_Å": {"O63": "H103 0.98, Si48 1.61", "Si74": "F98 1.56, F94 1.56, F100 1.57, F96 1.57", "F100": "Si74 1.57", "H101": "O102 0.96", "O102": "H101 0.96, H104 0.97", "H103": "O63 0.98"}, "bader_charges_e": {"O63": -1.48, "Si74": 3.3, "F100": -0.83, "H101": 0.68, "O102": -1.31, "H103": 0.68}, "gap_eV": {"r²SCAN+rVV10": 6.49, "HSE06-D3(BJ)": 7.64}, "dipole_e_Å": -0.47}, {"state": "the surface after the step", "is": "a minimum", "lengths_Å": {"O63–H103": 0.97}, "stiff_vibrations_per_cm": [3708], "bonded_neighbours_Å": {"O63": "H103 0.97, Si48 1.63", "H103": "O63 0.97"}, "bader_charges_e": {"O63": -1.46, "H103": 0.67}, "gap_eV": {"r²SCAN+rVV10": 6.4, "HSE06-D3(BJ)": 7.56}, "band_edges_from_the_vacuum_eV": {"r²SCAN+rVV10": {"highest_filled": -8.74, "lowest_empty": -2.34}, "HSE06-D3(BJ)": {"highest_filled": -9.72, "lowest_empty": -2.16}}, "dipole_e_Å": -0.9}, {"state": "the first leaving gas", "is": "a molecule of H₂O", "lengths_Å": {"O102–H101": 0.96}, "stiff_vibrations_per_cm": [1630, 3778, 3882], "bonded_neighbours_Å": {"H101": "O102 0.96", "O102": "H101 0.96, H104 0.96"}, "bader_charges_e": {"H101": 0.61, "O102": -1.23}, "homo_lumo_gap_eV": {"r²SCAN+rVV10": 7.2, "HSE06-D3(BJ)": 7.96}}, {"state": "the second leaving gas", "is": "a molecule of SiF₄", "lengths_Å": {"Si74–F100": 1.56}, "bonded_neighbours_Å": {"Si74": "F98 1.56, F96 1.56, F94 1.56, F100 1.56", "F100": "Si74 1.56"}, "bader_charges_e": {"Si74": 3.3, "F100": -0.82}, "homo_lumo_gap_eV": {"r²SCAN+rVV10": 10.5, "HSE06-D3(BJ)": 11.51}}]}, "structures": {"about": "Positions in Å of the reacting groups and the atoms that hold them, with the vacuum along +z. The minima and saddles are r²SCAN+rVV10's. The slab is periodic in its plane, so two bonded atoms may be printed a cell apart.", "the path's start": "Si48 7.51 2.55 11.97; O63 6.76 3.23 13.23; Si74 5.32 3.45 13.87; F94 4.69 2.09 14.35; F96 4.35 4.02 12.77; F98 5.36 4.51 15.02; F100 6.70 2.37 16.14; H101 7.62 2.51 16.55; O102 8.91 2.58 17.06; H103 9.34 3.34 16.65; H104 9.37 1.78 16.71", "the saddle": "Si48 7.52 2.52 11.96; O63 6.84 3.15 13.33; Si74 5.00 3.06 13.81; F94 3.62 2.52 14.45; F96 4.93 1.93 12.63; F98 4.62 4.43 13.10; F100 5.56 3.42 15.28; H101 7.39 2.82 16.07; O102 8.11 2.73 15.44; H103 7.43 2.96 14.22; H104 8.46 1.82 15.51", "the path's end": "Si48 7.51 2.56 11.98; O63 6.81 3.23 13.27; Si74 4.24 3.15 14.39; F94 2.79 3.11 14.98; F96 4.77 1.67 14.35; F98 4.20 3.79 12.97; F100 5.11 3.99 15.38; H101 7.35 3.27 16.34; O102 7.57 2.52 15.78; H103 7.23 3.02 14.13; H104 8.49 2.27 15.97"}, "notes_on_the_results": {"doubts": ["This is one patch of 1.5 nm² of one glass, whose sites differ from each other and from other patches'. It has strained small rings, and hollows about 5 Å deep. Its highest filled level lies at its back.", "F100–H101 parted between the path's start and intermediate 1, where no saddle was located, so the saddles given are those of other parts of the step.", "Si74–O63 parted between intermediate 2 and the path's end, where no saddle was located, so the saddles given are those of other parts of the step.", "Intermediate 1 lies 0.58 eV above the path's start. No path up to it was converged, so a higher saddle may lie there.", "At the saddle none of the step's own bonds is clearly forming or breaking: each is either well beyond a bond's length or little changed by the unstable mode, in which F94 moves most. So it's either a very loose saddle or that of another motion on the way, such as a group's turning. Values that rest on it are this path's, and a better path may lie lower."]}, "run_times": ["search for the lowest product with the learned potential PET-MAD and D3(BJ), 4 runs (97 to 104 atoms): 387 to 794 s each on 16 vCPUs (AMD EPYC).", "relaxations with the learned potential PET-MAD and D3(BJ) (99 atoms): 539 s on 8 vCPUs (AMD EPYC).", "search for the step's paths with the learned potential PET-MAD and D3(BJ), 2 runs (104 atoms): 5,456 to 10,973 s each on 16 vCPUs (AMD EPYC).", "starts for a second search with the learned potential PET-MAD and D3(BJ), 2 runs (104 atoms): 445 to 545 s each on 8 vCPUs (AMD EPYC).", "searches for saddles and their ends with a learned potential, and not DFT, 2 runs (104 atoms): 125 to 208 s each on one shared H100.", "single points on a second search's paths with the learned potential PET-MAD and D3(BJ), 2 runs (104 atoms): 202 to 269 s each on 4 vCPUs (AMD EPYC, Intel Xeon).", "first guesses at the step's saddles with the learned potential PET-MAD and D3(BJ) (101 atoms): 289 s on 16 vCPUs (AMD EPYC).", "relaxations with a learned potential, and not DFT (96 atoms): 28 s on one shared H100.", "checks of the proposed structures with the learned potential PET-MAD and D3(BJ) (101 atoms): 68 s on 8 vCPUs (AMD EPYC).", "search for adsorbed complexes with the learned potential PET-MAD and D3(BJ), 2 runs (104 atoms): 732 to 831 s each on 16 vCPUs (Intel Xeon).", "single points of a molecule or a capped cluster in HSE06-D3(BJ), ωB97M-V, r²SCAN+rVV10, in a triple-zeta basis, in PySCF, 9 runs (2 to 14 atoms): 10 to 117 s each on 8 vCPUs (AMD EPYC, Intel Xeon).", "CCSD(T) of a molecule or a capped cluster in a triple-zeta basis, with MP2 in a quadruple-zeta one, in PySCF, 6 runs (2 to 9 atoms): 6 to 94 s each on 8 vCPUs (AMD EPYC, Intel Xeon).", "CCSD(T) of a molecule or a capped cluster in a triple-zeta basis, with MP2 in a quadruple-zeta one, in PySCF, 3 runs (14 atoms): 341 to 385 s each on 16 vCPUs (AMD EPYC, Intel Xeon)."]}